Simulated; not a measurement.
{"formula": "YAl3N4", "space_group": "Cm", "property": "a dopant's or impurity's charge states, levels and formation energy", "of": {"defect": "Zr on Y's site"}, "series": ["Guests on Y's site in YAl3N4 (Cm)", "Zr on Y's site in different crystals"], "results": {"r²SCAN": {"method": {"name": "r²SCAN supercell at one k-point, searched from several starting structures in PBEsol, corrected for its size, and set against HSE06's band edges, with the energies of the states that are stable or nearly so from a larger supercell of 144 atoms", "program": "VASP 6.6.1 for the supercells and the alignment of the band edges, and our DFT code for the host's permittivities, gap in HSE06 and competing phases, with our own scripts for the search, the relaxations and the size correction", "known_error": "As it's run here, against 33 measured levels of 4d and 5d metals on a site (21 in Si or Ge), this method was 0.18 eV off on average, or 14% of the gap (35% at worst), and mostly too high, where guessing mid-gap is 26% off. Any that it didn't find in the gap (5) count as at its edge. That passed our mark. As it's run here, 16 levels of single donors were 0.12 eV from measured ones on average, or 39% of their mean depth. It gave no value for 4 more, which may be the harder ones. The tests of the method as it's run here weren't blind: the calculation, and our rules for which values count, were refined after results on those cases had been seen, though nothing was fitted to them. With earlier builds and no larger supercell, a blind test missed our pass mark on 20 donors, whose depths were 0.15 eV from measured ones on average (75% of the mean depth). Formation energies were checked only for 8 interstitial 3d metals in Si, and were 0.43 eV (16%) from measured ones on average, and mostly too low.", "formation_energies": "They are VASP's, all lowered by 0.01 eV, which is our DFT code's difference from it on single points at a charge of +1, each with its own elements. That is because VASP's PAW files here are lighter."}, "values": {"host_band_gap_in_HSE06_eV": 3.71, "stable_charges": [1, 0], "further_charges_may_be_stable": true, "transition_levels": [{"charges": "+1/0", "above_valence_band_eV": null, "below_conduction_band_eV": null}], "formation_energy_with_fermi_level_at_valence_band_top_eV": {"+1": -2.9, "0": null, "-1": 5.11}, "formation_energy_with_fermi_level_in_mid_gap_eV": -1.04, "growth_for_these_energies": {"favours_the_defect": "most", "chemical_potentials_from_elements_at_0_K_eV": {"Zr": -1.34, "Y": -1.03}, "in_equilibrium_with": ["the phases into which the crystal would decompose, in its place", "solid YN from the Materials Project", "solid Y₁₁ZrN₁₂ (structure from our own calculations)"]}, "unpaired_electrons": {"+1": 0, "0": 1}}, "bader_charges": {"method": "Bader's partition of r²SCAN's density in our DFT code, on VASP's structures and spins, in units of e. They are usually much smaller than formal charges.", "by_the_cell's_charge": {"+1": {"guest": 2.25, "atom_that_it_replaces": 1.93, "nearest_neighbours": [{"element": "N", "count": 4, "mean_charge": -2.18, "in_the_perfect_crystal": -2.27}]}}}, "second_code": {"method": "Our DFT code repeated the stable states in r²SCAN as single points on VASP's structures and spins, with its own PAW files and its own energies of the elements. It then searched each for a lower electronic state, with the spin free and the atoms held. The structures, the band edges, any change in a larger supercell and any hydrogen-like estimate are taken from the first calculation, so those aren't checked. For a localised carrier only the closed shell at its structure was repeated, since its energy is taken from that.", "formation_energy_from_the_elements_in_mid_gap": {"VASP_eV": -1.34, "dft_eV": -1.35, "difference_as_percent": -0.8}, "search_by_charge": {"+1": "It found no state more than 0.05 eV lower."}}}, "HSE06": {"method": {"name": "HSE06 supercell at one k-point, with the atoms relaxed from where r²SCAN left them after a search in PBEsol, and corrected for its size, with r²SCAN's changes of energy in a larger supercell of 144 atoms", "program": "Our DFT code, after the semilocal runs in VASP 6.6.1, with our own scripts for the search, the relaxations and the size correction", "known_error": "As it's run here, against 33 measured levels of 4d and 5d metals on a site (21 in Si or Ge), this method was 0.12 eV off on average, or 10% of the gap (32% at worst), and mostly too high, where guessing mid-gap is 26% off. Any that it didn't find in the gap (6) count as at its edge. That passed our mark. As it's run here, 19 levels of single donors were 0.10 eV from measured ones on average, or 32% of their mean depth. It gave no value for 1 more, which may be the harder ones. The tests of the method as it's run here weren't blind: the calculation, and our rules for which values count, were refined after results on those cases had been seen, though nothing was fitted to them. With an earlier build of VASP, no larger supercell and the atoms held, a blind test missed our pass mark on 20 donors, whose depths were 0.13 eV from measured ones on average (59% of the mean depth)."}, "values": {"host_band_gap_eV": 3.73, "stable_charges": [1, 0], "further_charges_may_be_stable": true, "transition_levels": [{"charges": "+1/0", "above_valence_band_eV": null, "below_conduction_band_eV": null}]}}, "DD-RSH-CAM": {"method": {"name": "DD-RSH-CAM supercell at one k-point, with the atoms relaxed from where r²SCAN left them after a search in PBEsol, and corrected for its size, with r²SCAN's changes of energy in a larger supercell of 144 atoms", "program": "Our DFT code, after the semilocal runs in VASP 6.6.1, with our own scripts for the search, the relaxations and the size correction", "known_error": "As it's run here, against 31 measured levels of 4d and 5d metals on a site (21 in Si or Ge), this method was 0.17 eV off on average, or 13% of the gap (32% at worst), and mostly too high, where guessing mid-gap is 25% off. Any that it didn't find in the gap (6) count as at its edge. That passed our mark. It gave no value for 2 more. As it's run here, 20 levels of single donors were 0.15 eV from measured ones on average, or 50% of their mean depth, and mostly too deep. The tests of the method as it's run here weren't blind: the calculation, and our rules for which values count, were refined after results on those cases had been seen, though nothing was fitted to them. With an earlier build of VASP, no larger supercell and the atoms held, a blind test missed our pass mark on 17 donors, whose depths were 0.19 eV from measured ones on average (79% of the mean depth)."}, "values": {"host_band_gap_eV": 4.26, "stable_charges": [1, 0], "further_charges_may_be_stable": true, "transition_levels": [{"charges": "+1/0", "above_valence_band_eV": null, "below_conduction_band_eV": null}]}}}, "agreement": "The functionals r²SCAN, HSE06 and DD-RSH-CAM agree that this defect can turn positive (a donor level), and that it is stable at a charge of +1 and 0. A level counts here however deep it is, and needn't dope the crystal. Further charges may be stable in each. No level has a value in two of them. Levels that aren't settled in r²SCAN, HSE06 and DD-RSH-CAM are left out of this comparison, and may differ more. These results aren't independent: the hybrids start from r²SCAN's structures and spins, or from each other's, and try no other charge, and r²SCAN takes HSE06's band edges.", "formation_energy_from_the_elements_in_mid_gap": {"about": "The guest comes from its element at 0 K, and any atom that it replaces returns to its own, so no compound limits their chemical potentials. The Fermi level is in the middle of HSE06's gap, and each method has its own lowest charge there. The elements have r²SCAN's structures and magnetic orders in each method, but for weak moments and moves worth under 0.05 eV, and any change that r²SCAN found in a larger supercell is added in each. Unless it's noted otherwise, the r²SCAN and rev-vdW-DF2 values are VASP's, shifted by our DFT code's difference from it on single points in r²SCAN. The HSE06 value comes from the same code and supercells as its levels, with no dispersion forces. The rev-vdW-DF2 value comes from single points in VASP on r²SCAN's structures and spins, at each charge within 0.5 eV of the lowest in r²SCAN. HSE06's and rev-vdW-DF2's formation energies haven't been checked against measurements. HSE06's value rests on elemental Y and Zr, and a hybrid is poorly suited to a metal with partly filled d bands.", "r²SCAN": {"program": "VASP, shifted towards our DFT code", "charge": 1, "energy_eV": -1.35}, "HSE06": {"program": "our DFT code", "charge": 1, "energy_eV": -1.3, "by_charge_with_fermi_level_at_valence_band_top_eV": {"+1": -3.17}}, "rev-vdW-DF2": {"program": "VASP, shifted towards our DFT code", "charge": 1, "energy_eV": -1.15}, "agreement": {"on_the_sign": "they agree", "spread_eV": 0.2, "spread_as_percent_of_the_mean_size": 16}}, "explaining_quantities": {"about": "These are for the first supercell, and the charges that came out stable, except those whose energy is only an estimate. Each functional relaxes from the last one's structure, and stops once it's predicted to gain under 8 meV more (16 in r²SCAN, after its first step), so distances may be a few hundredths of an Å off its own minimum, or still the last one's. One k-point can split bonds that should be equal, by as much as 6% for a soft centre in a narrow gap, and so a splitting of that size doesn't show a real distortion. A guest's move off its site may be false too. Orbitals are Kohn–Sham ones at the supercell's one k-point, which misses the band edges, and count from that functional's own valence-band top with no correction for the cell's charge, so they aren't transition levels. The nearest atoms needn't all be bonded.", "host_band_edges_on_r²SCAN's_structure_with_the_mean_potentials_aligned": {"r²SCAN": {"valence_band_top_eV": 0.0, "conduction_band_bottom_eV": 2.99}, "HSE06": {"valence_band_top_eV": -0.67, "conduction_band_bottom_eV": 3.04}}, "host_static_permittivity_in_r²SCAN_principal_values": [9.7, 9.8, 11.6], "r²SCAN": {"moments_and_shares": "within VASP's atomic spheres", "nearest_atoms_of_the_replaced_atom_Å": {"N": [2.13, 2.13, 2.2, 2.21]}, "by_charge": {"+1": {"no_atom_moved_in_this_functional": true, "nearest_atoms_Å": {"N": [2.01, 2.01, 2.08, 2.09]}, "guest_off_its_site_Å": 0.01, "largest_move_of_a_host_atom_Å": 0.13, "the_cell's_moment_μB": 0, "highest_filled_orbital": {"eV": -0.1, "percent_on_the_guest": 0}, "lowest_empty_orbital": {"eV": 3.64, "percent_on_the_guest": 15}}, "0": {"is_settled": false, "nearest_atoms_Å": {"N": [2.06, 2.06, 2.11, 2.11]}, "guest_off_its_site_Å": 0.16, "largest_move_of_a_host_atom_Å": 0.16, "percent_of_the_trapped_carrier_on_the_guest": 43}}}, "HSE06": {"moments_and_shares": "Hirshfeld's and Voronoi's, in our DFT code", "nearest_atoms_of_the_replaced_atom_Å": {"N": [2.12, 2.12, 2.19, 2.21]}, "by_charge": {"+1": {"nearest_atoms_Å": {"N": [1.99, 1.99, 2.07, 2.07]}, "guest_off_its_site_Å": 0.01, "largest_move_of_a_host_atom_Å": 0.14, "the_cell's_moment_μB": 0, "highest_filled_orbital": {"eV": -0.1, "percent_on_the_guest": 0}, "lowest_empty_orbital": {"eV": 4.48, "percent_on_the_guest": 4}}}}, "DD-RSH-CAM": {"moments_and_shares": "Hirshfeld's and Voronoi's, in our DFT code", "nearest_atoms_of_the_replaced_atom_Å": {"N": [2.12, 2.12, 2.19, 2.21]}, "by_charge": {"+1": {"nearest_atoms_Å": {"N": [1.99, 1.99, 2.07, 2.07]}, "guest_off_its_site_Å": 0.01, "largest_move_of_a_host_atom_Å": 0.13, "the_cell's_moment_μB": 0, "highest_filled_orbital": {"eV": -0.11, "percent_on_the_guest": 0}, "lowest_empty_orbital": {"eV": 5.08, "percent_on_the_guest": 4}}}}}, "structure": {"host": {"relaxed_in": "r²SCAN", "relaxed_by": "our DFT code", "cell": {"a": 11.845, "b": 3.271, "c": 5.736, "beta": 118.34}, "sites": [["Y", "2a", 0, 0, 0], ["Al", "2a", 0.2359, 0, 0.8852], ["Al", "2a", 0.4979, 0, 0.4855], ["Al", "2a", 0.7508, 0, 0.414], ["N", "2a", 0.053, 0, 0.6809], ["N", "2a", 0.3036, 0, 0.2896], ["N", "2a", 0.5731, 0, 0.2669], ["N", "2a", 0.7878, 0, 0.784]], "starting_structure": "an ordered model of a disordered alloy, made by putting other elements into a structure from the Materials Project or the Crystallography Open Database and relaxing it with the learned potential PET-OMat"}, "defect_in_r²SCAN": {"supercell_vectors_Å": [[0.0, -9.812, 0.0], [9.133, 0.0, 5.029], [-8.634, -4.906, 5.067]], "the_16_nearest_atoms_from_the_guest_by_charge_Å": {"+1": [["N", 0.13, -1.53, 1.29], ["N", 0.13, 1.53, 1.29], ["N", 1.43, 0.0, -1.51], ["N", -1.83, 0.01, -1.01], ["Al", 3.12, 0.0, -0.54], ["N", 2.83, 0.0, 1.48], ["Al", 1.87, -1.62, 2.09], ["Al", 1.87, 1.62, 2.09], ["Al", -1.33, 0.0, -2.95], ["Al", -1.36, 1.62, 2.46], ["Al", -1.36, -1.62, 2.46], ["Y", 0.01, -3.26, 0.01], ["Y", 0.01, 3.27, 0.01], ["Al", -2.8, -1.65, -0.53], ["Al", -2.8, 1.66, -0.53], ["Al", 1.36, 1.65, -2.58]], "0, not settled": [["N", 1.5, -0.02, -1.41], ["N", -1.84, -0.01, -0.93], ["N", 0.18, 1.47, 1.49], ["N", 0.18, -1.49, 1.49], ["Al", -1.31, -0.01, -2.84], ["Al", 3.15, -0.01, -0.39], ["Y", 0.05, 3.18, 0.16], ["Y", 0.05, -3.2, 0.17], ["Al", -2.75, 1.65, -0.4], ["Al", 1.38, 1.65, -2.42], ["Al", -2.76, -1.67, -0.4], ["Al", 1.39, -1.67, -2.43], ["Al", -1.29, 1.59, 2.61], ["Al", -1.29, -1.6, 2.61], ["N", 2.89, -0.01, 1.64], ["Al", 1.88, 1.59, 2.24]]}}}, "notes": {"on all the methods": ["Charges from +1 to −1 were calculated, in a supercell of 72 atoms whose images lie 9.8 Å apart. There, at one mean-value k-point, away from Γ, VASP relaxed 22 defect structures with PBEsol, and then, with r²SCAN, the best at each charge that the defect held. A relaxation stops, often at its first step in the second functional, once it is predicted to gain under 4 meV more in the first or 8 meV in the second (16 after its first step), and that gain is counted. One that runs out of steps may have up to 50 meV left. The size correction (after Kumagai and Oba) uses a static permittivity of 9.7 to 11.6 by axis. Of the structures in PBEsol, 8 began from random distortions, at charges of +1 and 0. Where PBEsol left other forms near the best there, the lowest few were relaxed in r²SCAN too. That stage found no clearly lower state that is counted.", "Only the nearest neighbours are listed, so longer bonds may be left out.", "Every value leaves out spin–orbit coupling, which in r²SCAN hardly changes the host's gap.", "The host was relaxed with its symmetry kept. On a coarser k-mesh that both codes took, VASP's gap with the supercell's PAW files differs from our DFT code's in HSE06 by −0.021 eV (−0.6%), and in DD-RSH-CAM by −0.032 eV (−0.8%).", "DD-RSH-CAM's share of exact exchange comes from the electronic permittivity in r²SCAN, and wasn't made self-consistent. Fitted to the screening in the random-phase approximation on r²SCAN's bands, its inverse range is 1.39 Å⁻¹.", "The search can still miss a lower structure. In 91 settled defects of a random sample, twelve further random starting structures at each charge that they held lowered the least energy at some Fermi level by over 0.1 eV in 11, in r²SCAN's first supercell. The median of those falls was 0.4 eV (17% of the gap), and the largest 1.9 eV. Counting unstable charges too, 27 of 424 states fell by over 0.1 eV. This record's values include no such further random structures.", "To scale any error here, 0.1 eV is 2.7% of this crystal's gap in HSE06. The tests and other runs of ours that the methods' notes cite mostly used earlier builds of the programs."], "on r²SCAN": ["Aligned by the mean electrostatic potential, HSE06's valence-band top lies 0.67 eV below r²SCAN's, and its conduction-band bottom 0.05 eV above r²SCAN's, whose gap is 2.99 eV with the supercell's settings. Unless it is said below, a deep level stays put while those edges move, so its depth changes by that edge's shift.", "With r²SCAN, VASP also relaxed the states that are stable or nearly so in a larger supercell, of 144 atoms whose images lie 12.4 Å apart, and corrected them likewise. That changed their energies by −0.01 eV at +1 and −0.05 eV at 0 with the electron trapped. The results include those changes, while the structures and the relaxation that follows a capture are the first cell's. Any other charge takes the change of the nearest one that was repeated without a trapped carrier. Counting from the valence-band top, the first cell alone gave (+1/0) at 3.42 eV. Not all of that is settled.", "It isn't known whether the defect can turn negative.", "At a charge of +1, it has 4 N at 2.01 to 2.09 Å, where Y had 4 N at 2.12 to 2.21 Å. At a charge of 0 the defect has the localised electron. 43% of its orbital is on one Zr, with 22% in all on two Y and 15% in all on two N nearby. The Zr's 4 bonds to N, of 2.01 to 2.09 Å, change by between −0.03 and +0.10 Å.", "These energies put the crystal 276 meV per atom above its competing phases of other formulas, so it is taken as level with them, which narrows the chemical potentials' range or fixes them.", "The following capture's numbers are only for information, and aren't settled, since the energy of one of its two charges isn't. At a charge of 0 the defect can capture a hole from the valence-band top, which frees 3.38 eV. The atoms then move, by 2.0 amu^½ Å in mass-weighted distance, and give 0.77 eV to phonons, so the emission peaks at 2.61 eV. Of that relaxation, 0.20 eV is the correction for the cell's size, mostly for the ions' polarisation beyond it. The motion and its forces are only those within the cell. By the forces that set off that motion, the phonons' mean energy is 68 meV, and so the Huang–Rhys factor is 11. That makes the band 0.54 eV wide at half its height in the cold, and 0.58 eV at 300 K. The two states' parabolas cross 2.2 eV up, which is the classical barrier to capture without light. Any error in HSE06's gap passes into these energies.", "Where Zr has a partly filled d or f shell, its levels are less sure, since r²SCAN misplaces such a shell.", "At a charge of 0 the electron is loosely trapped. In our tests such ones came out up to 1.1 eV deeper than in HSE06, so that charge's energy and levels aren't settled.", "These numbers aren't settled, and are only for information. With the Fermi level at the valence-band top, the formation energy came out at 0.48 eV at a charge of 0. A localised carrier's energy is from an orbital of the distorted cell without it, and moves with its band edge from r²SCAN to HSE06. Counted from the valence-band top, the runs put the level (+1/0) at 3.38 eV.", "N₂ is taken as no richer than at 1000 K and 1 bar, and all else is at 0 K. With the Fermi level less than 2.90 eV above the valence-band top its energy is below zero, so it would form until it had pushed the Fermi level back. No growth is in equilibrium with so unstable a crystal. ", "HSE06 often makes so wide a gap too narrow, by a few tenths of an eV or, in the widest, by over 2 eV, so levels may lie further from one edge or both than is given, and one just inside the true gap may be missed. The edges' error also passes into the formation energies of charged states, and of those with a shallow or localised carrier.", "The chemical potentials rest on energies at 0 K in r²SCAN, by our DFT code, of the elements, the host and any competing phases, each relaxed within its symmetry and searched for lower magnetic states in small cells. Those phases were picked from lists of known and predicted crystals by earlier calculations and learned potentials' estimates, so one may have been missed. Unmeasured cells that seem to be only the host with a little of the guest weren't counted.", "The formation energy depends only on the difference between the two chemical potentials, and other pairs may give the same.", "The potentials depend on a compound of which our lists have no measured structure. If it isn't really so stable, the defect would usually cost less."], "on HSE06": ["Our DFT code then relaxed the perfect cell and four of the defect's structures in HSE06, on the same lattice. The perfect cell's atoms moved by up to 0.01 Å, which gained 0.02 eV, and the defect's structures were given the same moves beforehand. The valence-band top and the gap of 3.73 eV are HSE06's by our DFT code for the crystal's own cell, whose atoms were relaxed likewise, but on a k-mesh and with its symmetry kept. That widened the gap by 0.02 eV.", "At each structure's end our DFT code searched for a lower electronic state, with the net spin free. The atoms were held in that search, so it can miss a state that is lower only once they have moved. At a charge of −1 the state that counts is that search's, with opposed moments and no net spin, and lies 0.06 eV below the state with no net spin from which the search began, which is part of its gain on relaxing.", "With r²SCAN, VASP also relaxed the states that are stable or nearly so in a larger supercell, of 144 atoms whose images lie 12.4 Å apart, and corrected them likewise. That changed their energies by −0.01 eV at +1 and −0.05 eV at 0. HSE06 wasn't run in that cell, and its energies at those charges are given the same changes. Any other charge takes the change of the nearest one that was repeated without a trapped carrier. Where its own electron is spread and not trapped, that state takes the change of the one without it.", "As the Fermi level rises through the gap, the defect's charge goes from +1 to 0. (+1/0) isn't settled: at a charge of 0, the study in r²SCAN, with self-interaction taken out, traps its electron, and the hybrid binds it less than that study does, and by under 0.6 eV if at all, starting from a structure from that study. It isn't known whether the defect can turn negative.", "Counting from the valence-band top, the study from r²SCAN's energies, in HSE06's gap of 3.71 eV on r²SCAN's structure, has (+1/0) at 3.38 eV. That study's energy at a charge of 0 isn't plain r²SCAN's, whose self-interaction tends to spread a carrier. The trapped electron's energy is taken from its orbital, as calculated in the same structure without that carrier. Not all of that study's levels are settled.", "At a charge of +1, it has 4 N at 1.99 to 2.07 Å, where Y had 4 N at 2.12 to 2.21 Å.", "The defect's own relaxation in HSE06 gained 0.00 eV at +1 and 0.07 eV at −1. With self-interaction taken out, the study in r²SCAN traps an electron 0.33 eV from the conduction-band bottom, at a charge of 0. Methods can differ by half an eV or more on such a carrier, even on one structure.", "Where Zr has a partly filled d or f shell, its levels are less sure, since its starting structures and spins come from semilocal functionals, and a hybrid too can misplace such a shell.", "These further numbers aren't settled. A state at a charge of 0 isn't counted, since a carrier is bound less than in r²SCAN with its self-interaction taken out. If it is counted, then by HSE06's own states, at +1, 0 and −1, (+1/0) lies 0.06 eV below the conduction-band bottom.", "No starting structure put a second electron into the first one's distortion, so a state with two may lie lower than any here, which would deepen its level or add one.", "HSE06 often makes so wide a gap too narrow, by a few tenths of an eV or, in the widest, by over 2 eV, so levels may lie further from one edge or both than is given, and one just inside the true gap may be missed."], "on DD-RSH-CAM": ["Our DFT code then relaxed the perfect cell and four of the defect's structures in DD-RSH-CAM, on the same lattice. The perfect cell's atoms moved by up to 0.01 Å, which gained 0.03 eV, and the defect's structures were given the same moves beforehand. The valence-band top and the gap of 4.26 eV are DD-RSH-CAM's by our DFT code for the crystal's own cell, whose atoms were relaxed likewise, but on a k-mesh and with its symmetry kept. That widened the gap by 0.04 eV. DD-RSH-CAM's share of exact exchange falls from 100% at short range to 20% at long range, which is the inverse of the crystal's electronic permittivity, and is half way between at 0.3 Å.", "At each structure's end our DFT code searched for a lower electronic state, with the net spin free. The atoms were held in that search, so it can miss a state that is lower only once they have moved. At a charge of −1 the state that counts is that search's, with opposed moments and no net spin, and lies 0.05 eV below the state with no net spin from which the search began, which is part of its gain on relaxing.", "With r²SCAN, VASP also relaxed the states that are stable or nearly so in a larger supercell, of 144 atoms whose images lie 12.4 Å apart, and corrected them likewise. That changed their energies by −0.01 eV at +1 and −0.05 eV at 0. DD-RSH-CAM wasn't run in that cell, and its energies at those charges are given the same changes. Any other charge takes the change of the nearest one that was repeated without a trapped carrier. Where its own electron is spread and not trapped, that state takes the change of the one without it.", "As the Fermi level rises through the gap, the defect's charge goes from +1 to 0. (+1/0) isn't settled: at a charge of 0, the study in r²SCAN, with self-interaction taken out, traps its electron, and the hybrid binds it less than that study does, and by under 0.6 eV if at all, starting from a structure from that study. It isn't known whether the defect can turn negative.", "Counting from the valence-band top, the study from r²SCAN's energies, in HSE06's gap of 3.7 eV, has (+1/0) at 3.38 eV. That puts (+1/0) 0.33 eV below HSE06's conduction-band bottom. That study's energy at a charge of 0 isn't plain r²SCAN's, whose self-interaction tends to spread a carrier. The trapped electron's energy is taken from its orbital, as calculated in the same structure without that carrier. Not all of that study's levels are settled.", "At a charge of +1, it has 4 N at 1.99 to 2.07 Å, where Y had 4 N at 2.12 to 2.21 Å.", "The defect's own relaxation in DD-RSH-CAM gained 0.01 eV at +1 and 0.07 eV at −1. With self-interaction taken out, the study in r²SCAN traps an electron 0.33 eV from the conduction-band bottom, at a charge of 0. Methods can differ by half an eV or more on such a carrier, even on one structure.", "Where Zr has a partly filled d or f shell, its levels are less sure, since its starting structures and spins come from semilocal functionals, and a hybrid too can misplace such a shell.", "These further numbers aren't settled. A state at a charge of 0 isn't counted, since a carrier is bound less than in r²SCAN with its self-interaction taken out. If it is counted, then by DD-RSH-CAM's own states, at +1, 0 and −1, (+1/0) lies 0.12 eV below the conduction-band bottom.", "No starting structure put a second electron into the first one's distortion, so a state with two may lie lower than any here, which would deepen its level or add one."]}, "run_times": ["HSE06 single point, with a search for lower states, in our DFT code (72 atoms): 175 s on 8 vCPUs (AMD EPYC).", "HSE06 relaxation, with a search for lower states, in our DFT code, 5 runs (72 atoms): 117 to 1,846 s each on 8 vCPUs (AMD EPYC, Intel Xeon).", "HSE06 band edges of the host in our DFT code (8 atoms): 15 s on 16 vCPUs (AMD EPYC).", "HSE06 relaxation of the host's own cell in our DFT code (8 atoms): 34 s on 8 vCPUs (AMD EPYC).", "HSE06 band edges of the host in our DFT code (8 atoms): 35 s on 8 vCPUs (Intel Xeon).", "DD-RSH-CAM single point, with a search for lower states, in our DFT code (72 atoms): 261 s on 8 vCPUs (AMD EPYC).", "DD-RSH-CAM relaxation, with a search for lower states, in our DFT code, 5 runs (72 atoms): 179 to 1,656 s each on 8 vCPUs (AMD EPYC, Intel Xeon).", "DD-RSH-CAM band edges of the host in our DFT code (8 atoms): 25 s on 16 vCPUs (AMD EPYC).", "DD-RSH-CAM relaxation of the host's own cell in our DFT code (8 atoms): 42 s on 8 vCPUs (AMD EPYC).", "DD-RSH-CAM band edges of the host in our DFT code (8 atoms): 39 s on 8 vCPUs (AMD EPYC).", "HSE06 single point of a reference in our DFT code, 2 runs (2 atoms): 66 to 71 s each on 8 vCPUs (Intel Xeon).", "r²SCAN single point, with a search for lower states, in our DFT code, 3 runs (72 atoms): 29 to 66 s each on 8 vCPUs (AMD EPYC, Intel Xeon).", "r²SCAN single point of a reference in our DFT code, 2 runs (2 atoms): 10 to 12 s each on 8 vCPUs (Intel Xeon)."]}